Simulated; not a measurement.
{"formula": "Y3Cu3Al8", "space_group": "Immm", "property": "plasma frequency and Fermi velocity", "method": {"name": "r²SCAN", "program": "The DFT code and BoltzTraP2 26.3.1", "known_error": "In our tests on 28 metals, its plasma frequencies missed the measured ones by 13% in the median and were mostly too high, most of all in the magnets Fe and FeSn, at 1.7 and 2.6 times the measured."}, "notes": ["BoltzTraP2 interpolated the bands from 1031 irreducible k-points. The sums over the Fermi surface are at 300 K, without spin–orbit coupling. The plasma frequency is Drude's, unscreened. All electrons are taken to have one mean free path λ, which isn't calculated. Correlations that make electrons heavier are left out."], "values": {"plasma_frequency_eV": 3.34, "rms_fermi_velocity_1e5_m_per_s": 4.56, "resistivity_times_mean_free_path_1e-16_ohm_m2": 21.7, "lowest_plasma_frequency_eV": 2.62, "highest_plasma_frequency_eV": 3.84, "resistivity_times_mean_free_path_along_best_axis_1e-16_ohm_m2": 16.3, "resistivity_times_mean_free_path_along_worst_axis_1e-16_ohm_m2": 35.7}, "structure": {"cell": {"a": 4.257, "b": 9.772, "c": 12.153}, "sites": [["Y", "2a", 0, 0, 0], ["Y", "4i", 0, 0, 0.311], ["Cu", "2d", 0.5, 0, 0.5], ["Cu", "4h", 0, 0.2106, 0.5], ["Al", "8l", 0, 0.2886, 0.1186], ["Al", "8l", 0, 0.3639, 0.3395]], "relaxed_in": "r²SCAN", "starting_structure": "a calculated one from the Alexandria database"}, "ground_state": {"method": "r²SCAN", "program": "dft", "energy_above_hull_meV_per_atom": 62, "magnetic_order": "none"}, "notes_on_the_results": {"notes": ["The plasma frequency is 3.84 eV along b, 3.45 along a and 2.62 along c, with a root mean square of 3.34. On their own k-mesh, these sums have 0.37 states per eV and atom at the Fermi level.", "The resistivity times λ is 16.3 × 10⁻¹⁶ Ω m² along b, 20.6 along a and 35.7 along c, with a harmonic mean of 21.7."]}, "run_times": {"this_property": ["r²SCAN single point with band energies, 7 runs (14 atoms, 192 k-points): from 9 s (bands at 60 k-points) to 32 s (bands at 1,031 k-points) on 16 vCPUs (AMD EPYC), summing to 2.2 min.", "BoltzTraP2, band interpolation and Boltzmann transport, 4 runs (14 atoms, 6 bands): from 3 s (60 irreducible k-points) to 6 s (1,031 irreducible k-points) on 4 vCPUs (Intel Xeon), summing to 16 s.", "Together these used 36 vCPU-minutes."]}}